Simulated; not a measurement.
{"formula": "SrCa4Se5", "space_group": "C2/m", "property": "surface energy and band edges", "of": {"face": "(1 0 1)", "termination": "SrCa4Se5, with SrCa4Se5 at 2.99 Å beneath it as cut"}, "method": {"name": "r²SCAN+rVV10 on a slab, with HSE06 for the band edges that are marked so", "program": "dft", "known_error": "In our tests on ten faces, ionisation energies were on average 0.4 eV off in HSE06 and 0.8 in r²SCAN, and up to 1.1 and 1.7 too low (MgO), and seven faces' affinities 0.3 and 0.4 eV off on average, and up to 0.9 and 1.2; the surface energy is untested."}, "notes": ["The cut breaks 9.0 Ca–Se (2.93 to 3.01 Å) and 2.2 Sr–Se (3.05 Å) bonds per nm², for the two new faces together.", "The slab is bare and stoichiometric. A learned potential (PET-OMat) chose its cut and starting positions, from which r²SCAN+rVV10 relaxed it, with its middle held. A reconstruction may have been missed.", "The remaining notes are on the crystal's structure and ground state.", "The gap in r²SCAN+rVV10 is typically 20 to 30% too narrow, by our tests."], "values": {"surface_energy_J_per_m2": 0.55, "ionisation_energy_eV": 4.9, "electron_affinity_eV": 2.43, "ionisation_energy_hse06_eV": 5.15, "electron_affinity_hse06_eV": 2.17, "gap_at_face_eV": 2.47, "tensile_surface_stress_averaged_over_directions_N_per_m": 0.9, "outer_atoms_move_out_from_slab_middle_A": {"Se": 0.04, "Ca": -0.1, "Sr": 0.02}}, "structure": {"cell": {"a": 14.016, "b": 4.225, "c": 10.356, "beta": 119.49}, "sites": [["Sr", "2a", 0, 0, 0], ["Ca", "4i", 0.2005, 0, 0.7968], ["Ca", "4i", 0.4012, 0, 0.5994], ["Se", "2c", 0, 0, 0.5], ["Se", "4i", 0.203, 0, 0.3069], ["Se", "4i", 0.3953, 0, 0.1047]], "relaxed_in": "r²SCAN+rVV10", "starting_structure": "a calculated one from the Alexandria database", "slab": {"atoms": 60, "thickness_A": 17.9, "surface_cell": {"a": 4.22, "b": 21.13, "gamma": 90.0}}}, "ground_state": {"method": "r²SCAN+rVV10", "program": "dft", "energy_above_hull_meV_per_atom": 9, "magnetic_order": "none"}, "run_times": {"this_property": ["The learned potential PET-OMat, first guess at the structure, which DFT may not use (10 atoms): 7 s on 4 vCPUs (AMD EPYC).", "The learned potential PET-OMat, screening and relaxations of candidate slabs, 3 runs (at most 128 atoms): from 25 s (1 face) to 3.4 min (18 faces) on 16 vCPUs (AMD EPYC), summing to 4.5 min.", "r²SCAN+rVV10 relaxation in a fixed cell, 6 runs (4 k-points, cell with vacuum): from 28 s (40 atoms, 4 steps) to 57 s (60 atoms, 4 steps) on 16 vCPUs, summing to 4.3 min.", "r²SCAN+rVV10 single point, 9 runs (cell with vacuum): from 22 s (40 atoms, 4 k-points) to 77 s (80 atoms, 4 k-points) on 16 vCPUs (Intel Xeon), summing to 6.0 min.", "r²SCAN+rVV10 single point, 3 runs (10 atoms): from 16 s (48 k-points) to 39 s (81 k-points) on 4 vCPUs (Intel Xeon), summing to 93 s.", "r²SCAN+rVV10 single point with band energies, 3 runs (cell with vacuum): from 91 s (60 atoms, 9 k-points, bands at 14 k-points) to 3.8 min (80 atoms, 4 k-points, bands at 14 k-points) on 16 vCPUs (Intel Xeon), summing to 8.3 min.", "r²SCAN+rVV10 single point with band energies, 2 runs (10 atoms, bands at 1 k-point): 11 s (30 k-points) and 18 s (36 k-points) on 4 vCPUs (Intel Xeon).", "HSE06 single point with band energies (10 atoms, 36 k-points, bands at 3 k-points): 57 s on 16 vCPUs (Intel Xeon).", "HSE06 single point, 3 runs (cell with vacuum): from 2.1 min (40 atoms, 4 k-points) to 3.1 min (50 atoms, 2 k-points) on 16 vCPUs (Intel Xeon), summing to 7.5 min.", "Together these used 8.6 vCPU-hours.", "These runs were for 3 cuts of its faces together."]}}